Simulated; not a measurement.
{"material": "amorphous MgTiO₃ on Si", "family": "amorphous insulators on silicon, germanium and other cubic channels", "design": {"channel": "Si", "host": "Mg", "guest": "Ti", "share": 0.5, "nitrogen": 0}, "what": "one cell of amorphous MgTiO₃", "formula": "Mg23Ti23O69", "method": "Quenched from the melt with the learned potential PET-MAD, which also gave the vibrations, and relaxed with its cell in r²SCAN (our DFT code). The gap with vibrations is from one snapshot, so its difference from the gap at rest is noisy. A gap is at Γ. It passes over one filled level for every 20 anions, and up to as many empty ones that are spread over fewer than ten atoms. The optical permittivity is from r²SCAN in VASP.", "check_against_measurements": {"summary": "This method failed its check, against internal photoemission from one group on 12 channels and photoemission from seven groups on silicon. Between channels, a change in the insulator's conduction edge over the channel's valence edge was 0.68 eV off (root mean square), where 0.5 was allowed and predicting no change gives 0.70. A change of insulator was 0.69 eV off for electrons, against 0.64, and 0.87 for holes, against 0.92. Without silica, both were about twice as far off as predicting no change. Against internal photoemission, the conduction edges of insulators other than silica lay 0.5 eV too low on silicon, on average, and 0.5 eV too high on germanium. Barriers for holes were 0.7 eV too high on average, and Al₂O₃'s and HfO₂'s on silicon 0.9 to 2.3 eV too high. Nine of the alloy channels weren't compared, SiGe among them. The channel's gap, which the barrier for electrons subtracts, is unchecked, as are the density, the permittivity and the bonds.", "properties": {}}, "caveats": ["By our own rule, a cell is partly crystallised if its cations' strongest Bragg peak is over half a perfect crystal's. Glassy ones have 0.15 to 0.4 of it, and some lie between.", "The hybrid's gaps of these glasses can miss those of real films by about 2 eV either way. Silica's is 9.9 eV against a measured 8.9 (Afanas'ev and Stesmans, 2000)."], "quench_ps": 14.7, "partly_crystallised": false, "density_g_cm3": 3.336, "optical_permittivity_zz": 3.802, "gap_ev": {"r2scan": 3.343, "hse06": 4.558, "dielectric_dependent_pbe0": 5.454, "dielectric_dependent_pbe0_with_vibrations": 5.309}, "cations": {"Mg": {"anions_around": 5.043, "median_bond_angstrom": 2.059}, "Ti": {"anions_around": 5.217, "median_bond_angstrom": 1.909}}, "largest_force_left_ev_angstrom": 0.021, "structure_from_learned_potential": {"lattice_angstrom": [[11.181, 0.0, 0.0], [0.0, 11.181, 0.0], [0.0, 0.0, 11.181]], "sites_fractional": [["O", 0.9326, 0.2059, 0.6178], ["O", 0.6643, 0.3116, 0.6235], ["O", 0.0215, 0.7313, 0.5101], ["O", 0.6491, 0.8834, 0.7269], ["Mg", 0.5352, 0.898, 0.0883], ["Mg", 0.9682, 0.8344, 0.6635], ["Mg", 0.2294, 0.332, 0.5366], ["Mg", 0.3361, 0.3815, 0.0506], ["O", 0.2675, 0.3735, 0.2269], ["Ti", 0.3564, 0.722, 0.9059], ["O", 0.2568, 0.1077, 0.2381], ["Ti", 0.8971, 0.1155, 0.7647], ["Ti", 0.4813, 0.8771, 0.6776], ["O", 0.8086, 0.7614, 0.5816], ["Mg", 0.437, 0.3249, 0.3038], ["Ti", 0.6752, 0.3172, 0.7804], ["Mg", 0.4279, 0.5794, 0.4843], ["O", 0.0081, 0.3708, 0.2258], ["O", 0.9186, 0.7452, 0.2627], ["Mg", 0.0906, 0.4845, 0.1038], ["O", 0.1869, 0.4245, 0.9621], ["Mg", 0.594, 0.4352, 0.0631], ["O", 0.361, 0.5564, 0.8273], ["Mg", 0.0028, 0.1443, 0.0079], ["O", 0.6008, 0.7747, 0.1994], ["O", 0.6887, 0.8875, 0.9901], ["Mg", 0.0897, 0.5744, 0.575], ["Ti", 0.8588, 0.3082, 0.2005], ["O", 0.8884, 0.7204, 0.8003], ["O", 0.1624, 0.3883, 0.7183], ["O", 0.6243, 0.5414, 0.2033], ["O", 0.3733, 0.2697, 0.6442], ["O", 0.5392, 0.2199, 0.8413], ["Mg", 0.8235, 0.5963, 0.6696], ["O", 0.8631, 0.9784, 0.664], ["O", 0.1031, 0.9569, 0.5961], ["O", 0.3349, 0.2277, 0.9327], ["O", 0.5798, 0.3934, 0.3918], ["O", 0.8274, 0.9397, 0.1701], ["Ti", 0.788, 0.0029, 0.3179], ["Ti", 0.2836, 0.9493, 0.2652], ["Ti", 0.3918, 0.173, 0.765], ["O", 0.5473, 0.8894, 0.5252], ["Ti", 0.8189, 0.5073, 0.955], ["O", 0.4514, 0.0265, 0.7211], ["O", 0.3125, 0.8568, 0.6278], ["O", 0.9765, 0.5508, 0.9761], ["O", 0.5996, 0.4432, 0.878], ["Ti", 0.2346, 0.5353, 0.352], ["O", 0.1381, 0.2184, 0.4191], ["Ti", 0.5322, 0.5627, 0.7678], ["Mg", 0.7154, 0.7684, 0.8544], ["Ti", 0.5115, 0.1757, 0.0084], ["O", 0.686, 0.0651, 0.504], ["O", 0.8267, 0.5715, 0.3988], ["O", 0.5873, 0.6395, 0.4339], ["O", 0.2999, 0.8765, 0.8726], ["O", 0.4888, 0.297, 0.1198], ["Ti", 0.5408, 0.0508, 0.4115], ["Mg", 0.035, 0.1005, 0.5045], ["O", 0.761, 0.1794, 0.8005], ["Ti", 0.021, 0.6961, 0.8865], ["O", 0.6744, 0.6294, 0.748], ["Mg", 0.7727, 0.7652, 0.1365], ["O", 0.8207, 0.4238, 0.8078], ["O", 0.4349, 0.9299, 0.3293], ["O", 0.2284, 0.1086, 0.7558], ["O", 0.1457, 0.5983, 0.228], ["Ti", 0.2089, 0.9475, 0.7231], ["O", 0.0862, 0.8548, 0.8068], ["O", 0.4383, 0.525, 0.0635], ["O", 0.3892, 0.6251, 0.2929], ["Ti", 0.7789, 0.0184, 0.0304], ["Mg", 0.9697, 0.3587, 0.7128], ["O", 0.0966, 0.6148, 0.7499], ["O", 0.8999, 0.0826, 0.3942], ["Mg", 0.5017, 0.3395, 0.5425], ["O", 0.1176, 0.4581, 0.4413], ["O", 0.7807, 0.401, 0.0776], ["O", 0.8768, 0.1659, 0.1328], ["O", 0.7476, 0.6449, 0.9958], ["Mg", 0.1712, 0.2592, 0.8576], ["Mg", 0.5721, 0.8006, 0.3692], ["Ti", 0.1588, 0.8787, 0.9763], ["Mg", 0.9435, 0.4338, 0.4227], ["Mg", 0.2676, 0.1112, 0.0569], ["Mg", 0.7846, 0.2154, 0.508], ["O", 0.4383, 0.757, 0.0394], ["O", 0.2334, 0.8697, 0.1274], ["O", 0.496, 0.5019, 0.6289], ["Ti", 0.7285, 0.9096, 0.5879], ["Mg", 0.0878, 0.7663, 0.2093], ["O", 0.1684, 0.8783, 0.347], ["O", 0.2002, 0.6737, 0.941], ["Ti", 0.1572, 0.2548, 0.2549], ["O", 0.022, 0.7922, 0.0273], ["O", 0.4652, 0.1861, 0.4203], ["O", 0.895, 0.0268, 0.9197], ["O", 0.7552, 0.8597, 0.398], ["O", 0.9361, 0.4845, 0.5955], ["Mg", 0.1889, 0.8078, 0.5024], ["Ti", 0.2057, 0.5133, 0.8257], ["O", 0.0019, 0.2253, 0.8453], ["O", 0.1313, 0.2273, 0.0934], ["O", 0.4743, 0.7377, 0.7814], ["Ti", 0.8806, 0.7265, 0.4178], ["O", 0.2535, 0.6406, 0.4853], ["O", 0.3518, 0.4215, 0.4384], ["Ti", 0.6655, 0.521, 0.3595], ["Ti", 0.4846, 0.6413, 0.166], ["O", 0.8135, 0.3226, 0.3582], ["O", 0.6355, 0.0576, 0.2777], ["O", 0.435, 0.0414, 0.0565], ["O", 0.6633, 0.1343, 0.0313], ["O", 0.1355, 0.0323, 0.975]]}, "structure_after_r2scan": {"lattice_angstrom": [[11.491, -0.033, -0.107], [-0.033, 11.049, -0.127], [-0.107, -0.127, 10.838]], "sites_fractional": [["O", 0.9281, 0.2021, 0.6186], ["O", 0.6705, 0.3081, 0.6201], ["O", 0.0241, 0.7231, 0.501], ["O", 0.6513, 0.8802, 0.7319], ["Mg", 0.5349, 0.917, 0.1136], ["Mg", 0.9728, 0.8294, 0.6628], ["Mg", 0.2344, 0.3246, 0.5382], ["Mg", 0.3382, 0.3968, 0.0397], ["O", 0.2421, 0.3996, 0.2003], ["Ti", 0.3596, 0.7056, 0.9226], ["O", 0.3042, 0.1607, 0.2533], ["Ti", 0.8949, 0.1159, 0.7683], ["Ti", 0.482, 0.8729, 0.686], ["O", 0.8179, 0.7528, 0.5883], ["Mg", 0.4318, 0.2958, 0.2995], ["Ti", 0.6808, 0.3189, 0.7815], ["Mg", 0.4248, 0.5664, 0.4736], ["O", 0.9991, 0.3745, 0.2167], ["O", 0.9094, 0.749, 0.2597], ["Mg", 0.0984, 0.4861, 0.1069], ["O", 0.1809, 0.4148, 0.9538], ["Mg", 0.5931, 0.4506, 0.0516], ["O", 0.3531, 0.5509, 0.8111], ["Mg", 0.0091, 0.1295, 0.0074], ["O", 0.5972, 0.7763, 0.2082], ["O", 0.6813, 0.894, 0.997], ["Mg", 0.089, 0.5645, 0.5696], ["Ti", 0.8559, 0.3092, 0.1878], ["O", 0.8871, 0.7102, 0.8193], ["O", 0.1568, 0.3819, 0.7038], ["O", 0.6109, 0.5445, 0.2015], ["O", 0.3789, 0.2783, 0.649], ["O", 0.5444, 0.22, 0.8401], ["Mg", 0.823, 0.5867, 0.6761], ["O", 0.8659, 0.9732, 0.6643], ["O", 0.0997, 0.9474, 0.5976], ["O", 0.3328, 0.2326, 0.9265], ["O", 0.5747, 0.3772, 0.3818], ["O", 0.8212, 0.9465, 0.1734], ["Ti", 0.778, 0.9973, 0.3276], ["Ti", 0.2787, 0.99, 0.2856], ["Ti", 0.3956, 0.1761, 0.7664], ["O", 0.5471, 0.8816, 0.5275], ["Ti", 0.8279, 0.5205, 0.9587], ["O", 0.4587, 0.0241, 0.7259], ["O", 0.3151, 0.8585, 0.6241], ["O", 0.9791, 0.5601, 0.9933], ["O", 0.596, 0.4427, 0.8692], ["Ti", 0.2292, 0.5331, 0.3431], ["O", 0.1413, 0.2011, 0.424], ["Ti", 0.5309, 0.5634, 0.7638], ["Mg", 0.7123, 0.7666, 0.8602], ["Ti", 0.5198, 0.1863, 0.0097], ["O", 0.6919, 0.0554, 0.5025], ["O", 0.8217, 0.5645, 0.3842], ["O", 0.5888, 0.6214, 0.44], ["O", 0.3008, 0.8659, 0.8713], ["O", 0.4842, 0.3179, 0.1136], ["Ti", 0.5395, 0.0371, 0.4211], ["Mg", 0.0307, 0.0921, 0.5057], ["O", 0.764, 0.1817, 0.8134], ["Ti", 0.0286, 0.7017, 0.8926], ["O", 0.6708, 0.6281, 0.7417], ["Mg", 0.7621, 0.772, 0.1411], ["O", 0.8226, 0.4317, 0.8059], ["O", 0.4187, 0.9365, 0.3338], ["O", 0.2391, 0.1093, 0.7296], ["O", 0.1392, 0.6152, 0.234], ["Ti", 0.2127, 0.9452, 0.7218], ["O", 0.0894, 0.8447, 0.8085], ["O", 0.4374, 0.5535, 0.0328], ["O", 0.3855, 0.6212, 0.2931], ["Ti", 0.7761, 0.0268, 0.029], ["Mg", 0.9706, 0.3589, 0.7098], ["O", 0.0878, 0.6074, 0.7522], ["O", 0.8934, 0.0829, 0.3944], ["Mg", 0.5078, 0.3316, 0.5425], ["O", 0.1159, 0.4436, 0.4257], ["O", 0.7765, 0.4078, 0.0708], ["O", 0.8787, 0.1663, 0.117], ["O", 0.74, 0.6471, 0.003], ["Mg", 0.1716, 0.246, 0.841], ["Mg", 0.5884, 0.7827, 0.3837], ["Ti", 0.1736, 0.893, 0.9754], ["Mg", 0.9414, 0.4316, 0.4088], ["Mg", 0.2773, 0.1149, 0.0611], ["Mg", 0.7866, 0.2128, 0.5029], ["O", 0.4204, 0.7789, 0.0638], ["O", 0.2463, 0.9421, 0.1273], ["O", 0.4941, 0.497, 0.6216], ["Ti", 0.7333, 0.9013, 0.5945], ["Mg", 0.0735, 0.7786, 0.2208], ["O", 0.1642, 0.8948, 0.3449], ["O", 0.2062, 0.6626, 0.9478], ["Ti", 0.1605, 0.2654, 0.2667], ["O", 0.0478, 0.8064, 0.0391], ["O", 0.4738, 0.1752, 0.4413], ["O", 0.8951, 0.0168, 0.9184], ["O", 0.755, 0.8483, 0.404], ["O", 0.9348, 0.4811, 0.5868], ["Mg", 0.1898, 0.8019, 0.4952], ["Ti", 0.2023, 0.5088, 0.8199], ["O", 0.0035, 0.2233, 0.8477], ["O", 0.1221, 0.1849, 0.13], ["O", 0.4767, 0.7358, 0.7967], ["Ti", 0.8797, 0.7163, 0.4172], ["O", 0.2504, 0.6301, 0.4897], ["O", 0.3454, 0.4057, 0.4228], ["Ti", 0.6616, 0.5047, 0.3545], ["Ti", 0.4789, 0.6537, 0.1687], ["O", 0.8078, 0.3197, 0.3495], ["O", 0.6215, 0.0326, 0.2756], ["O", 0.4439, 0.0541, 0.0503], ["O", 0.6655, 0.1472, 0.0474], ["O", 0.151, 0.0467, 0.938]]}, "run_times": ["r²SCAN and HSE06 on the channel's crystal in our DFT code (8 atoms): 26 s on 16 vCPUs (Intel Xeon).", "melt, quench and vibrations of the glass with PET-MAD, 6 runs (115 atoms): 2,374 to 3,459 s each on 4 vCPUs (AMD EPYC).", "r²SCAN relaxation of the glass in our DFT code, 6 runs (115 atoms): 113 to 442 s each on 16 vCPUs (AMD EPYC, Intel Xeon).", "levels of the glass in our DFT code, once with HSE06 and twice with dielectric-dependent PBE0, 6 runs (115 atoms): 313 to 863 s each on 16 vCPUs (AMD EPYC, Intel Xeon).", "melt and quench of the insulator on the channel with PET-MAD, 10 runs (229 atoms): 734 to 1,355 s each on 16 vCPUs (AMD EPYC, Intel Xeon).", "r²SCAN relaxation of the stack in our DFT code, 10 runs (229 atoms): 130 to 315 s each on 16 vCPUs (AMD EPYC, Intel Xeon)."]}